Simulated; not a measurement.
{"material": "amorphous SiO₂/largely crystalline HfO₂ with an oxide layer of 50% Cs and 50% Hg", "family": "dipole layers between amorphous silica and largely crystalline hafnia", "design": {"dopant": "Hg", "codopant": "Cs", "share": 50}, "added_cations_1e14_per_cm2": {"Cs": 3.63, "Hg": 3.63}, "method": "Learned potentials made this structure. NEP89 quenched the two films, and PET-MAD relaxed them, and then, with every mass set to 25 u, melted the middle of the stack at 5000 K, held it at 3200 K for 4.5 ps, cooled it to 1400 K in 9 ps and then to 100 K, and relaxed it. r²SCAN at 500 eV (PAW, Γ point, dipole correction) then relaxed it for up to 12 steps, towards 0.12 eV/Å. Atoms tagged 0 stayed where the potentials put them, and those tagged 2 moved as one body. The undoped stacks' and crystalline oxides' values were calculated beforehand in the DFT code, with the same PAW files. A threshold shift is the vacuum step of a blank, which is the same stack with a layer of HfO₂, less this stack's.", "check_against_measurements": "This method missed its check: for six elements, differences between mean shifts were 0.32 V off, where 0.25 was allowed and predicting no change gives 0.44. That supports a large change's direction, and not its size. The other quantities are unchecked. No measured shift was compared for Cs. No measured shift was compared for Hg.", "limits": "There is no silicon channel, gate metal or fixed charge, and the layer was put at the interface by hand. The potentials have no explicit long-range electrostatics. PET-MAD's energies favour large dipoles more than r²SCAN's do, so it probably exaggerates differences between layers. The slab's free faces can set its gap. The melt's height is fixed by an assumed volume for each oxide, which the added thickness mostly repeats.", "note": "This is one small glass. Its step scatters from glass to glass by 0.6 to 1.2 V, depending on the layer, so only the mean of many is a prediction. A state's shares are as the DFT code divides it among the atoms, and another division would give other shares.", "zero_of_the_shifts": "The blank only adds HfO₂ to HfO₂, which should shift nothing, yet its vacuum step lies 0.26 ± 0.05 V from that of the stack with no layer, for an unknown cause. So the zero of these shifts is unsure by about that much, and those from the blank were mostly more negative than the measured ones.", "threshold_shift_of_all_cells_V": {"mean": -1.656, "standard_error": 0.107, "cells": 99, "mean_from_the_stack_with_no_layer": -1.392}, "r2SCAN": {"vacuum_step_hafnia_less_silica_eV": 0.948, "slab_gap_eV": 1.584, "highest_filled_state_shares": {"O": 0.73, "Si": 0.0, "Hf": 0.05, "Cs": 0.0, "Hg": 0.21}, "lowest_empty_state_shares": {"O": 0.55, "Si": 0.06, "Hf": 0.01, "Cs": 0.01, "Hg": 0.37}, "threshold_shift_V": -2.637, "largest_force_left_eV_per_angstrom": 0.076, "dopants": {"Cs": {"effective_coordination_number": 4.82, "oxygen_bond_angstrom": 3.002, "share_of_its_oxygens_on_Si": 0.25, "share_of_its_oxygens_on_Hf": 0.75}, "Hg": {"effective_coordination_number": 2.74, "oxygen_bond_angstrom": 2.097, "share_of_its_oxygens_on_Si": 0.17, "share_of_its_oxygens_on_Hf": 0.75}}, "Si_O_Si_bridges": 47, "oxygens_on_one_Si": 2, "O_O_bonds": 0}, "structure_from_the_learned_potentials": {"cell_angstrom": [10.5, 10.5, 30.0], "elements": "O O O O O O O O O Si O O Si Si O Si Si Si O O O O O O O Si O O O O O Si O O O O O O O O O O Si Si Si O Si O O O Si O O O Si Si O O Si Si Si O Si O Si Si O O Si O Si Si O Hf O O O O O O O Hf Hf O O O Hf Hf O Hf O O O Hf Hf O Hf O O O Hf O O O O O O Hf O O O O Hf O O Hf O Hf Hf O O O O Hf O Hf O O O O O Hf O Hf Hf O Hf Hf O Hf O Hf O O Cs Hg Hg O O O Hg Cs Cs Hg O O Cs O", "tags": "10010001001010111010110111011000110111100011001000000010111011111011000022212112122111212112221111111212121121222111112212211211122222122122212211111111111111", "positions_angstrom": [[2.028, 2.669, 10.175], [7.977, 2.748, 7.002], [0.426, 9.484, 7.585], [2.931, 9.524, 12.732], [2.584, 2.646, 5.875], [4.185, 0.449, 6.336], [9.515, 9.741, 5.398], [1.621, 5.687, 10.057], [2.039, 4.202, 7.901], [7.746, 1.691, 8.198], [0.254, 9.986, 12.426], [6.371, 1.012, 7.741], [2.537, 1.267, 9.601], [0.568, 9.525, 5.958], [5.623, 4.755, 12.929], [5.293, 5.038, 9.76], [1.474, 5.808, 11.673], [9.56, 9.828, 8.372], [6.263, 10.341, 10.56], [1.297, 8.131, 5.461], [8.555, 6.173, 10.257], [4.103, 0.811, 9.743], [8.597, 4.931, 5.761], [8.838, 8.311, 11.972], [7.526, 2.082, 9.768], [2.367, 3.08, 13.351], [0.085, 3.268, 6.373], [7.576, 6.365, 12.696], [5.713, 6.25, 10.762], [8.351, 9.051, 7.617], [9.152, 0.88, 8.202], [5.559, 10.349, 6.994], [3.956, 2.812, 13.021], [10.42, 6.205, 12.085], [2.138, 6.81, 7.636], [1.823, 0.121, 10.546], [9.739, 9.507, 9.931], [6.862, 5.686, 21.02], [1.894, 4.42, 12.433], [9.245, 4.48, 8.345], [2.243, 1.184, 8.027], [7.773, 6.522, 7.712], [8.891, 6.708, 11.743], [3.649, 8.177, 12.044], [9.147, 3.828, 6.836], [1.614, 5.299, 5.578], [5.202, 3.351, 12.175], [8.038, 7.598, 5.375], [1.598, 0.23, 5.625], [6.657, 4.666, 8.972], [1.607, 3.85, 6.383], [4.051, 5.562, 8.895], [10.165, 6.702, 6.741], [6.602, 9.758, 5.854], [7.094, 1.166, 11.034], [1.216, 6.734, 6.301], [1.797, 1.54, 12.883], [4.967, 7.492, 12.856], [4.913, 9.896, 9.748], [2.69, 1.112, 6.458], [5.977, 6.244, 12.353], [2.506, 7.019, 12.082], [9.444, 9.717, 11.499], [4.173, 8.709, 10.6], [1.755, 0.074, 12.162], [8.066, 5.465, 8.892], [9.123, 3.296, 12.208], [6.295, 2.113, 12.115], [8.619, 6.443, 6.339], [5.19, 9.317, 8.226], [2.451, 5.576, 8.649], [8.099, 9.102, 6.005], [5.586, 3.948, 22.808], [4.116, 7.448, 24.195], [2.82, 2.201, 24.57], [1.695, 9.159, 20.898], [5.262, 9.198, 24.62], [9.662, 7.686, 19.274], [9.543, 2.196, 20.85], [8.115, 3.95, 22.618], [6.951, 4.259, 18.834], [6.702, 5.698, 23.098], [1.451, 2.201, 23.095], [2.058, 2.153, 20.862], [9.681, 3.862, 18.988], [2.01, 3.325, 14.855], [1.453, 9.2, 23.093], [8.827, 0.366, 17.268], [0.014, 2.198, 24.622], [3.103, 0.217, 20.411], [1.685, 7.367, 18.859], [2.821, 9.203, 24.567], [2.819, 5.704, 24.569], [4.116, 0.448, 24.198], [0.267, 5.686, 19.186], [9.309, 5.657, 20.641], [2.911, 4.086, 20.487], [6.8, 7.274, 18.934], [8.432, 1.051, 15.432], [4.314, 3.966, 19.085], [5.444, 9.016, 18.447], [2.866, 7.45, 22.61], [1.792, 0.372, 18.918], [5.26, 5.697, 24.62], [9.742, 0.061, 19.431], [8.07, 5.701, 24.574], [6.9, 2.248, 21.02], [8.235, 3.893, 20.393], [0.336, 3.951, 22.808], [7.314, 9.277, 20.871], [0.337, 7.45, 22.807], [0.014, 9.2, 24.62], [9.366, 7.45, 24.2], [7.846, 1.524, 18.658], [10.486, 1.795, 17.351], [5.55, 5.624, 19.446], [0.174, 5.723, 17.129], [0.569, 9.108, 18.869], [4.114, 3.947, 24.198], [8.116, 0.45, 22.616], [10.328, 9.449, 17.073], [8.072, 2.202, 24.575], [8.117, 7.449, 22.616], [0.403, 2.177, 19.334], [1.609, 5.7, 20.902], [6.703, 2.2, 23.1], [4.15, 5.722, 20.934], [4.526, 9.005, 16.821], [7.206, 9.678, 17.519], [2.865, 0.45, 22.612], [5.588, 0.45, 22.808], [9.368, 0.448, 24.199], [0.337, 0.45, 22.804], [1.451, 5.701, 23.094], [3.052, 7.398, 20.399], [5.262, 2.199, 24.625], [6.704, 9.199, 23.098], [8.131, 0.674, 20.504], [5.59, 7.449, 22.807], [9.366, 3.949, 24.202], [8.071, 9.202, 24.573], [8.088, 7.37, 20.457], [2.863, 3.95, 22.614], [0.013, 5.7, 24.623], [2.367, 0.486, 16.045], [8.955, 2.203, 13.895], [5.756, 2.305, 18.637], [4.318, 7.078, 18.757], [4.663, 0.509, 19.076], [4.843, 3.756, 10.648], [0.164, 2.881, 10.994], [8.357, 7.081, 16.323], [5.973, 10.113, 14.695], [0.177, 3.748, 16.527], [4.245, 9.023, 20.408], [8.393, 0.448, 11.75], [2.964, 6.389, 16.219], [1.58, 3.932, 19.007]]}, "structure_after_r2SCAN": {"cell_angstrom": [10.5, 10.5, 30.0], "elements": "O O O O O O O O O Si O O Si Si O Si Si Si O O O O O O O Si O O O O O Si O O O O O O O O O O Si Si Si O Si O O O Si O O O Si Si O O Si Si Si O Si O Si Si O O Si O Si Si O Hf O O O O O O O Hf Hf O O O Hf Hf O Hf O O O Hf Hf O Hf O O O Hf O O O O O O Hf O O O O Hf O O Hf O Hf Hf O O O O Hf O Hf O O O O O Hf O Hf Hf O Hf Hf O Hf O Hf O O Cs Hg Hg O O O Hg Cs Cs Hg O O Cs O", "tags": "10010001001010111010110111011000110111100011001000000010111011111011000022212112122111212112221111111212121121222111112212211211122222122122212211111111111111", "positions_angstrom": [[2.102, 2.657, 10.156], [7.977, 2.748, 7.002], [0.426, 9.484, 7.585], [2.951, 9.497, 12.701], [2.584, 2.646, 5.875], [4.185, 0.449, 6.336], [9.515, 9.741, 5.398], [1.6, 5.688, 10.029], [2.039, 4.202, 7.901], [7.746, 1.691, 8.198], [0.285, 9.928, 12.392], [6.371, 1.012, 7.741], [2.568, 1.239, 9.6], [0.568, 9.525, 5.958], [5.632, 4.713, 12.908], [5.293, 5.029, 9.761], [1.495, 5.791, 11.654], [9.56, 9.828, 8.372], [6.312, 10.325, 10.535], [1.297, 8.131, 5.461], [8.57, 6.185, 10.236], [4.132, 0.786, 9.735], [8.597, 4.931, 5.761], [8.839, 8.283, 11.962], [7.529, 2.083, 9.755], [2.407, 3.047, 13.284], [0.085, 3.268, 6.373], [7.595, 6.314, 12.676], [5.719, 6.228, 10.765], [8.351, 9.051, 7.617], [9.152, 0.88, 8.202], [5.559, 10.349, 6.994], [3.979, 2.729, 12.931], [10.444, 6.191, 12.065], [2.138, 6.81, 7.636], [1.837, 0.093, 10.515], [9.741, 9.475, 9.916], [7.136, 5.782, 20.781], [1.933, 4.391, 12.355], [9.245, 4.48, 8.345], [2.243, 1.184, 8.027], [7.773, 6.522, 7.712], [8.909, 6.678, 11.74], [3.679, 8.152, 12.043], [9.147, 3.828, 6.836], [1.614, 5.299, 5.578], [5.23, 3.312, 12.143], [8.038, 7.598, 5.375], [1.598, 0.23, 5.625], [6.657, 4.666, 8.972], [1.607, 3.85, 6.383], [4.051, 5.562, 8.895], [10.165, 6.702, 6.741], [6.602, 9.758, 5.854], [7.138, 1.152, 11.024], [1.216, 6.734, 6.301], [1.796, 1.525, 12.806], [4.984, 7.453, 12.852], [4.946, 9.878, 9.76], [2.69, 1.112, 6.458], [5.993, 6.208, 12.355], [2.539, 6.996, 12.03], [9.463, 9.682, 11.493], [4.225, 8.685, 10.604], [1.772, 0.041, 12.14], [8.066, 5.465, 8.892], [9.137, 3.368, 12.013], [6.346, 2.098, 12.095], [8.619, 6.443, 6.339], [5.19, 9.317, 8.226], [2.451, 5.576, 8.649], [8.099, 9.102, 6.005], [5.884, 4.041, 22.573], [4.414, 7.542, 23.96], [3.118, 2.295, 24.335], [1.973, 9.243, 20.649], [5.56, 9.291, 24.386], [9.925, 7.785, 19.063], [9.818, 2.264, 20.615], [8.413, 4.043, 22.383], [7.244, 4.386, 18.598], [7.0, 5.791, 22.863], [1.749, 2.294, 22.86], [2.333, 2.242, 20.62], [9.958, 3.948, 18.799], [2.094, 3.327, 14.773], [1.751, 9.293, 22.858], [9.073, 0.423, 17.076], [0.312, 2.291, 24.387], [3.361, 0.292, 20.184], [1.934, 7.452, 18.613], [3.119, 9.296, 24.332], [3.117, 5.797, 24.334], [4.414, 0.541, 23.963], [0.516, 5.794, 18.991], [9.574, 5.759, 20.42], [3.18, 4.172, 20.245], [7.054, 7.378, 18.711], [8.61, 1.124, 15.232], [4.596, 4.035, 18.862], [5.677, 9.075, 18.217], [3.164, 7.543, 22.375], [2.022, 0.47, 18.706], [5.558, 5.791, 24.385], [9.965, 0.128, 19.165], [8.368, 5.794, 24.339], [7.166, 2.346, 20.774], [8.498, 3.992, 20.168], [0.634, 4.044, 22.573], [7.581, 9.373, 20.635], [0.635, 7.544, 22.572], [0.312, 9.293, 24.386], [9.664, 7.543, 23.965], [8.071, 1.597, 18.424], [10.694, 1.888, 17.131], [5.823, 5.714, 19.22], [0.347, 5.824, 16.911], [0.822, 9.194, 18.629], [4.412, 4.041, 23.963], [8.414, 0.543, 22.381], [10.584, 9.522, 16.828], [8.37, 2.295, 24.34], [8.415, 7.542, 22.381], [0.682, 2.261, 19.125], [1.882, 5.793, 20.66], [7.001, 2.293, 22.865], [4.419, 5.807, 20.686], [4.76, 9.07, 16.578], [7.445, 9.738, 17.264], [3.163, 0.543, 22.377], [5.886, 0.543, 22.573], [9.666, 0.542, 23.964], [0.635, 0.543, 22.569], [1.749, 5.795, 22.859], [3.313, 7.479, 20.163], [5.56, 2.292, 24.39], [7.002, 9.293, 22.863], [8.393, 0.768, 20.286], [5.888, 7.542, 22.572], [9.664, 4.042, 23.967], [8.369, 9.295, 24.338], [8.346, 7.472, 20.235], [3.161, 4.043, 22.379], [0.311, 5.793, 24.388], [2.732, 0.65, 15.98], [9.074, 2.32, 13.748], [6.009, 2.378, 18.406], [4.568, 7.146, 18.502], [4.888, 0.554, 18.805], [4.873, 3.726, 10.618], [0.217, 2.908, 10.898], [8.563, 7.189, 16.139], [6.219, 10.117, 14.536], [0.249, 3.849, 16.387], [4.511, 9.09, 20.165], [8.441, 0.437, 11.717], [3.142, 6.477, 16.067], [1.85, 4.028, 18.76]]}, "run_times": ["melt and quench of 2 cells with the learned potential PET-MAD, 64 runs (158 atoms): 2,548 to 8,130 s each on 4 vCPUs (AMD EPYC, Intel Xeon).", "r²SCAN relaxation, 119 runs (158 atoms): 164 to 1,508 s each on 16 vCPUs (AMD EPYC, Intel Xeon).", "HSE06 single point, 3 runs (158 atoms): 474 to 675 s each on 16 vCPUs (AMD EPYC)."]}